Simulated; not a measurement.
{"formula": "Pd4AuBi", "space_group": "C2/m", "property": "plasma frequency and Fermi velocity", "method": {"name": "r²SCAN", "program": "The DFT code and BoltzTraP2 26.3.1", "known_error": "In our tests on 28 metals, its plasma frequencies missed the measured ones by 13% in the median and were mostly too high, most of all in the magnets Fe and FeSn, at 1.7 and 2.6 times the measured."}, "notes": ["BoltzTraP2 interpolated the bands from 644 irreducible k-points. The sums over the Fermi surface are at 300 K, without spin–orbit coupling. The plasma frequency is Drude's, unscreened. All electrons are taken to have one mean free path λ, which isn't calculated. Correlations that make electrons heavier are left out."], "values": {"plasma_frequency_eV": 4.88, "rms_fermi_velocity_1e5_m_per_s": 5.99, "resistivity_times_mean_free_path_1e-16_ohm_m2": 13.3, "lowest_plasma_frequency_eV": 4.1, "highest_plasma_frequency_eV": 5.32, "resistivity_times_mean_free_path_along_best_axis_1e-16_ohm_m2": 10.8, "resistivity_times_mean_free_path_along_worst_axis_1e-16_ohm_m2": 18.6}, "structure": {"cell": {"a": 4.943, "b": 8.676, "c": 4.912, "beta": 105.54}, "sites": [["Pd", "4g", 0, 0.3306, 0], ["Pd", "4h", 0, 0.1648, 0.5], ["Au", "2a", 0, 0, 0], ["Bi", "2d", 0, 0.5, 0.5]], "relaxed_in": "r²SCAN", "starting_structure": "a calculated one from the Alexandria database"}, "ground_state": {"method": "r²SCAN", "program": "dft", "energy_above_hull_meV_per_atom": 27, "magnetic_order": "none"}, "notes_on_the_results": {"notes": ["The plasma frequency is 5.32 eV at 3° from [10−1], 5.13 along b and 4.10 at 3° from [101], with a root mean square of 4.88. On their own k-mesh, these sums have 0.43 states per eV and atom at the Fermi level.", "The resistivity times λ is 10.8 × 10⁻¹⁶ Ω m² at 5° from [10−1], 12.8 along b and 18.6 at 4° from [101], with a harmonic mean of 13.3."]}, "run_times": {"this_property": ["r²SCAN single point with band energies, 3 runs (6 atoms, 8×8×8 k-mesh): from 10 s (bands at 320 k-points) to 16 s (bands at 222 k-points) on 16 vCPUs (AMD EPYC), summing to 39 s.", "BoltzTraP2, band interpolation and Boltzmann transport, 2 runs (6 atoms, 5 bands): 11 s (222 irreducible k-points) and 13 s (644 irreducible k-points) on 4 vCPUs (AMD EPYC).", "Together these used 12 vCPU-minutes."]}}